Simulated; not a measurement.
{"material": "amorphous Al₀.₇Ge₀.₃O₁.₆₅ on 4H-SiC", "family": "amorphous insulators on GaN and silicon carbide", "design": {"channel": "4H-SiC", "host": "Al", "guest": "Ge", "share": 0.3, "nitrogen": 0}, "what": "one periodic stack of amorphous Al₀.₇Ge₀.₃O₁.₆₅ and 4H-SiC(0001), with two interfaces", "formula": "Al30C120Ge13H24O83Si120", "method": "Quenched from the melt with the learned potential PET-MAD, and partly relaxed in r²SCAN with the channel's inner planes held. The barriers use this stack's line-up, HSE06 edges for the channel, and dielectric-dependent PBE0 edges for the vibrating glass. The channel is two mirrored halves, whose backs are capped with hydrogen and face each other across a gap.", "check_against_measurements": {"summary": "Barriers for holes were compared with 18 photoemission values from three groups, mostly of simple oxides on GaN. A change of insulator within one group's values was 0.63 eV off, against 1.03 eV for predicting no change, but among the metal oxides alone it was hardly better than predicting no change. Barriers for electrons failed the same check (1.6 eV off, no better than no change), and oxynitrides, the interface's own dipole and the other properties are unchecked.", "properties": {"barrier for holes": {"bar": "missed, with an error in a change of 0.63 eV, where 0.5 was allowed and predicting no change gives 1.03", "least_change_taken_as_resolved": "0.65 eV"}}, "failed": {"barrier for electrons": "an error in a change of 1.63 eV, against a bar of 0.50 and 1.60 for predicting no change"}}, "known_limit": "Against 12 measured cases on GaN and SiC, ten of this method's conduction edges were within about 0.8 eV, as often high as low. MgO's was about 3 eV too low, and that of an oxide of Al and Ti 1.5 eV too high. So a change in the barrier for electrons between insulators was no better than predicting none.", "caveats": ["By our own rule, a cell is partly crystallised if its cations' strongest Bragg peak is over half a perfect crystal's. Glassy ones have 0.15 to 0.4 of it, and some lie between.", "The hybrid's gaps of these glasses can miss those of real films by about 2 eV either way. Silica's is 9.9 eV against a measured 8.9 (Afanas'ev and Stesmans, 2000), and MgO's barriers on GaN are 2.3 eV for holes and 0.1 for electrons, against a measured 1.2 and 2.8 (Supardan and colleagues, 2019)."], "against_photoemission": "This very pair wasn't compared. In the check's Al₂O₃ on 4H-SiC, the insulator's conduction edge over the channel's valence edge is 0.82 eV below one group's measured value, and the barrier for holes is 0.71 eV above one group's measured value. This design may miss by another amount.", "quench_ps": 13.8, "partly_crystallised": false, "strongest_bragg_peak_of_the_cations": 0.231, "barriers_ev": {"electrons": 1.181, "holes": 2.337}, "r2scan_gap_at_one_k_point_ev": 0.035, "largest_force_left_ev_angstrom": 0.047, "structure_from_learned_potential": {"lattice_angstrom": [[9.228, 5.328, 0.0], [-9.228, 5.328, 0.0], [0.0, 0.0, 46.786]], "sites_fractional": [["Si", 0.0058, 0.5011, 0.5881], ["Si", 0.1657, 0.8357, 0.5863], ["Si", 0.0021, 0.0028, 0.5828], ["Si", 0.1674, 0.3355, 0.5846], ["Si", 0.3363, 0.6725, 0.5874], ["Si", 0.3321, 0.1713, 0.5853], ["Si", 0.5046, 0.5077, 0.5872], ["Si", 0.6665, 0.8386, 0.5847], ["Si", 0.5021, 0.0051, 0.5862], ["Si", 0.6637, 0.3322, 0.5866], ["Si", 0.8374, 0.6757, 0.5857], ["Si", 0.8382, 0.1737, 0.5876], ["C", 0.1689, 0.6693, 0.5733], ["C", 0.3345, 0.0044, 0.573], ["C", 0.1677, 0.1705, 0.5708], ["C", 0.3362, 0.5043, 0.5736], ["C", 0.5007, 0.8372, 0.5718], ["C", 0.5006, 0.3388, 0.5729], ["C", 0.6687, 0.6714, 0.5725], ["C", 0.8338, 0.0042, 0.5726], ["C", 0.6699, 0.17, 0.5727], ["C", 0.8354, 0.5036, 0.575], ["C", 0.001, 0.8358, 0.5708], ["C", 0.0022, 0.3364, 0.5719], ["Si", 0.1671, 0.6667, 0.5327], ["Si", 0.3336, 0.0006, 0.5324], ["Si", 0.167, 0.1674, 0.5312], ["Si", 0.3339, 0.501, 0.5325], ["Si", 0.4997, 0.8339, 0.5319], ["Si", 0.5001, 0.3344, 0.5323], ["Si", 0.6668, 0.6672, 0.532], ["Si", 0.8329, 0.001, 0.532], ["Si", 0.6674, 0.1672, 0.5324], ["Si", 0.834, 0.5005, 0.5331], ["Si", 0.0001, 0.8332, 0.5313], ["Si", 0.0001, 0.3339, 0.5321], ["C", 0.1667, 0.5, 0.5186], ["C", 0.3333, 0.8333, 0.5186], ["C", 0.1667, 1.0, 0.5186], ["C", 0.3333, 0.3333, 0.5186], ["C", 0.5, 0.6667, 0.5186], ["C", 0.5, 0.1667, 0.5186], ["C", 0.6667, 0.5, 0.5186], ["C", 0.8333, 0.8333, 0.5186], ["C", 0.6667, 1.0, 0.5186], ["C", 0.8333, 0.3333, 0.5186], ["C", 0.0, 0.6667, 0.5186], ["C", 0.0, 0.1667, 0.5186], ["Si", 0.1667, 0.5, 0.4781], ["Si", 0.3333, 0.8333, 0.4781], ["Si", 0.1667, 1.0, 0.4781], ["Si", 0.3333, 0.3333, 0.4781], ["Si", 0.5, 0.6667, 0.4781], ["Si", 0.5, 0.1667, 0.4781], ["Si", 0.6667, 0.5, 0.4781], ["Si", 0.8333, 0.8333, 0.4781], ["Si", 0.6667, 1.0, 0.4781], ["Si", 0.8333, 0.3333, 0.4781], ["Si", 0.0, 0.6667, 0.4781], ["Si", 0.0, 0.1667, 0.4781], ["C", 0.1667, 0.6667, 0.4646], ["C", 0.3333, 0.0, 0.4646], ["C", 0.1667, 0.1667, 0.4646], ["C", 0.3333, 0.5, 0.4646], ["C", 0.5, 0.8333, 0.4646], ["C", 0.5, 0.3333, 0.4646], ["C", 0.6667, 0.6667, 0.4646], ["C", 0.8333, 0.0, 0.4646], ["C", 0.6667, 0.1667, 0.4646], ["C", 0.8333, 0.5, 0.4646], ["C", 0.0, 0.8333, 0.4646], ["C", 0.0, 0.3333, 0.4646], ["Si", 0.1667, 0.6667, 0.4243], ["Si", 0.3333, 0.0, 0.4243], ["Si", 0.1667, 0.1667, 0.4243], ["Si", 0.3333, 0.5, 0.4243], ["Si", 0.5, 0.8333, 0.4243], ["Si", 0.5, 0.3333, 0.4243], ["Si", 0.6667, 0.6667, 0.4243], ["Si", 0.8333, 0.0, 0.4243], ["Si", 0.6667, 0.1667, 0.4243], ["Si", 0.8333, 0.5, 0.4243], ["Si", 0.0, 0.8333, 0.4243], ["Si", 0.0, 0.3333, 0.4243], ["C", 1.0, 0.5, 0.4109], ["C", 0.1667, 0.8333, 0.4109], ["C", 0.0, 0.0, 0.4109], ["C", 0.1667, 0.3333, 0.4109], ["C", 0.3333, 0.6667, 0.4109], ["C", 0.3333, 0.1667, 0.4109], ["C", 0.5, 0.5, 0.4109], ["C", 0.6667, 0.8333, 0.4109], ["C", 0.5, 1.0, 0.4109], ["C", 0.6667, 0.3333, 0.4109], ["C", 0.8333, 0.6667, 0.4109], ["C", 0.8333, 0.1667, 0.4109], ["Si", 1.0, 0.5, 0.3705], ["Si", 0.1667, 0.8333, 0.3705], ["Si", 0.0, 0.0, 0.3705], ["Si", 0.1667, 0.3333, 0.3705], ["Si", 0.3333, 0.6667, 0.3705], ["Si", 0.3333, 0.1667, 0.3705], ["Si", 0.5, 0.5, 0.3705], ["Si", 0.6667, 0.8333, 0.3705], ["Si", 0.5, 1.0, 0.3705], ["Si", 0.6667, 0.3333, 0.3705], ["Si", 0.8333, 0.6667, 0.3705], ["Si", 0.8333, 0.1667, 0.3705], ["C", 0.1667, 0.6667, 0.357], ["C", 0.3333, 0.0, 0.357], ["C", 0.1667, 0.1667, 0.357], ["C", 0.3333, 0.5, 0.357], ["C", 0.5, 0.8333, 0.357], ["C", 0.5, 0.3333, 0.357], ["C", 0.6667, 0.6667, 0.357], ["C", 0.8333, 0.0, 0.357], ["C", 0.6667, 0.1667, 0.357], ["C", 0.8333, 0.5, 0.357], ["C", 0.0, 0.8333, 0.357], ["C", 0.0, 0.3333, 0.357], ["H", 0.1667, 0.6667, 0.3341], ["H", 0.3333, 0.0, 0.3341], ["H", 0.1667, 0.1667, 0.3341], ["H", 0.3333, 0.5, 0.3341], ["H", 0.5, 0.8333, 0.3341], ["H", 0.5, 0.3333, 0.3341], ["H", 0.6667, 0.6667, 0.3341], ["H", 0.8333, 0.0, 0.3341], ["H", 0.6667, 0.1667, 0.3341], ["H", 0.8333, 0.5, 0.3341], ["H", 0.0, 0.8333, 0.3341], ["H", 0.0, 0.3333, 0.3341], ["Si", 0.0063, 0.5013, 0.9979], ["Si", 0.1655, 0.8346, 0.9994], ["Si", 0.0008, 0.0019, 0.0011], ["Si", 0.1678, 0.3379, 0.0015], ["Si", 0.3385, 0.6712, 0.0012], ["Si", 0.3341, 0.1745, 0.9974], ["Si", 0.5026, 0.5029, 0.9993], ["Si", 0.6708, 0.8375, 0.9993], ["Si", 0.4987, 0.9977, 0.9973], ["Si", 0.6688, 0.3333, 0.9983], ["Si", 0.8366, 0.6694, 0.9999], ["Si", 0.8315, 0.1639, 0.9993], ["C", 0.1678, 0.6692, 0.0135], ["C", 0.3336, 0.0039, 0.0113], ["C", 0.1681, 0.1701, 0.0137], ["C", 0.336, 0.5027, 0.0147], ["C", 0.5031, 0.8368, 0.014], ["C", 0.5028, 0.3351, 0.0129], ["C", 0.6691, 0.6685, 0.013], ["C", 0.8358, 0.0018, 0.0146], ["C", 0.6643, 0.1651, 0.0128], ["C", 0.8374, 0.5009, 0.0121], ["C", 0.0014, 0.8348, 0.0146], ["C", 0.9988, 0.3337, 0.0134], ["Si", 0.1663, 0.667, 0.0534], ["Si", 0.3339, 0.0012, 0.0525], ["Si", 0.1672, 0.1673, 0.0536], ["Si", 0.3342, 0.5006, 0.054], ["Si", 0.5009, 0.8345, 0.0535], ["Si", 0.5005, 0.3332, 0.053], ["Si", 0.6669, 0.6669, 0.0533], ["Si", 0.8336, 0.0003, 0.0539], ["Si", 0.6655, 0.1659, 0.0529], ["Si", 0.8342, 0.4999, 0.0529], ["Si", 0.0002, 0.8333, 0.054], ["Si", 0.9994, 0.3334, 0.0534], ["C", 0.1667, 0.5, 0.0672], ["C", 0.3333, 0.8333, 0.0672], ["C", 0.1667, 1.0, 0.0672], ["C", 0.3333, 0.3333, 0.0672], ["C", 0.5, 0.6667, 0.0672], ["C", 0.5, 0.1667, 0.0672], ["C", 0.6667, 0.5, 0.0672], ["C", 0.8333, 0.8333, 0.0672], ["C", 0.6667, 1.0, 0.0672], ["C", 0.8333, 0.3333, 0.0672], ["C", 0.0, 0.6667, 0.0672], ["C", 0.0, 0.1667, 0.0672], ["Si", 0.1667, 0.5, 0.1076], ["Si", 0.3333, 0.8333, 0.1076], ["Si", 0.1667, 1.0, 0.1076], ["Si", 0.3333, 0.3333, 0.1076], ["Si", 0.5, 0.6667, 0.1076], ["Si", 0.5, 0.1667, 0.1076], ["Si", 0.6667, 0.5, 0.1076], ["Si", 0.8333, 0.8333, 0.1076], ["Si", 0.6667, 1.0, 0.1076], ["Si", 0.8333, 0.3333, 0.1076], ["Si", 0.0, 0.6667, 0.1076], ["Si", 0.0, 0.1667, 0.1076], ["C", 0.1667, 0.6667, 0.1211], ["C", 0.3333, 0.0, 0.1211], ["C", 0.1667, 0.1667, 0.1211], ["C", 0.3333, 0.5, 0.1211], ["C", 0.5, 0.8333, 0.1211], ["C", 0.5, 0.3333, 0.1211], ["C", 0.6667, 0.6667, 0.1211], ["C", 0.8333, 0.0, 0.1211], ["C", 0.6667, 0.1667, 0.1211], ["C", 0.8333, 0.5, 0.1211], ["C", 0.0, 0.8333, 0.1211], ["C", 0.0, 0.3333, 0.1211], ["Si", 0.1667, 0.6667, 0.1615], ["Si", 0.3333, 0.0, 0.1615], ["Si", 0.1667, 0.1667, 0.1615], ["Si", 0.3333, 0.5, 0.1615], ["Si", 0.5, 0.8333, 0.1615], ["Si", 0.5, 0.3333, 0.1615], ["Si", 0.6667, 0.6667, 0.1615], ["Si", 0.8333, 0.0, 0.1615], ["Si", 0.6667, 0.1667, 0.1615], ["Si", 0.8333, 0.5, 0.1615], ["Si", 0.0, 0.8333, 0.1615], ["Si", 0.0, 0.3333, 0.1615], ["C", 1.0, 0.5, 0.1748], ["C", 0.1667, 0.8333, 0.1748], ["C", 0.0, 0.0, 0.1748], ["C", 0.1667, 0.3333, 0.1748], ["C", 0.3333, 0.6667, 0.1748], ["C", 0.3333, 0.1667, 0.1748], ["C", 0.5, 0.5, 0.1748], ["C", 0.6667, 0.8333, 0.1748], ["C", 0.5, 1.0, 0.1748], ["C", 0.6667, 0.3333, 0.1748], ["C", 0.8333, 0.6667, 0.1748], ["C", 0.8333, 0.1667, 0.1748], ["Si", 1.0, 0.5, 0.2153], ["Si", 0.1667, 0.8333, 0.2153], ["Si", 0.0, 0.0, 0.2153], ["Si", 0.1667, 0.3333, 0.2153], ["Si", 0.3333, 0.6667, 0.2153], ["Si", 0.3333, 0.1667, 0.2153], ["Si", 0.5, 0.5, 0.2153], ["Si", 0.6667, 0.8333, 0.2153], ["Si", 0.5, 1.0, 0.2153], ["Si", 0.6667, 0.3333, 0.2153], ["Si", 0.8333, 0.6667, 0.2153], ["Si", 0.8333, 0.1667, 0.2153], ["C", 0.1667, 0.6667, 0.2287], ["C", 0.3333, 0.0, 0.2287], ["C", 0.1667, 0.1667, 0.2287], ["C", 0.3333, 0.5, 0.2287], ["C", 0.5, 0.8333, 0.2287], ["C", 0.5, 0.3333, 0.2287], ["C", 0.6667, 0.6667, 0.2287], ["C", 0.8333, 0.0, 0.2287], ["C", 0.6667, 0.1667, 0.2287], ["C", 0.8333, 0.5, 0.2287], ["C", 0.0, 0.8333, 0.2287], ["C", 0.0, 0.3333, 0.2287], ["H", 0.1667, 0.6667, 0.2516], ["H", 0.3333, 0.0, 0.2516], ["H", 0.1667, 0.1667, 0.2516], ["H", 0.3333, 0.5, 0.2516], ["H", 0.5, 0.8333, 0.2516], ["H", 0.5, 0.3333, 0.2516], ["H", 0.6667, 0.6667, 0.2516], ["H", 0.8333, 0.0, 0.2516], ["H", 0.6667, 0.1667, 0.2516], ["H", 0.8333, 0.5, 0.2516], ["H", 0.0, 0.8333, 0.2516], ["H", 0.0, 0.3333, 0.2516], ["O", 0.1616, 0.3208, 0.6204], ["O", 0.3487, 0.8526, 0.7723], ["O", 0.8359, 0.3038, 0.7354], ["O", 0.4565, 0.3381, 0.6661], ["O", 0.5105, 0.9259, 0.8212], ["Al", 0.0044, 0.3309, 0.6415], ["O", 0.8733, 0.1101, 0.7037], ["O", 0.0536, 0.1937, 0.6629], ["O", 0.3717, 0.5939, 0.7761], ["O", 0.8739, 0.3331, 0.8638], ["O", 0.8138, 0.0125, 0.9131], ["Al", 0.21, 0.9504, 0.8795], ["O", 0.1427, 0.8309, 0.6199], ["O", 0.8546, 0.7345, 0.821], ["Al", 0.9583, 0.2994, 0.7098], ["O", 0.0602, 0.3057, 0.8201], ["Ge", 0.6045, 0.3255, 0.6557], ["Al", 0.6619, 0.9811, 0.7989], ["Al", 0.7238, 0.787, 0.7564], ["O", 0.2551, 0.6597, 0.9174], ["Al", 0.1469, 0.89, 0.697], ["O", 0.5431, 0.8923, 0.6744], ["O", 0.6431, 0.6063, 0.7729], ["O", 0.6577, 0.0159, 0.8709], ["O", 0.956, 0.3985, 0.6763], ["O", 0.6752, 0.3325, 0.9639], ["O", 0.1984, 0.4911, 0.8672], ["O", 0.8561, 0.8672, 0.6635], ["Al", 0.5993, 0.2464, 0.8027], ["Ge", 0.5635, 0.7661, 0.6982], ["O", 0.5505, 0.8819, 0.9195], ["O", 0.9037, 0.5848, 0.7716], ["Ge", 0.7905, 0.3973, 0.932], ["Al", 0.6613, 0.1741, 0.7489], ["O", 0.0471, 0.8276, 0.8579], ["O", 0.0061, 0.9936, 0.9665], ["Al", 0.5208, 0.0298, 0.8525], ["O", 0.971, 0.8506, 0.9143], ["O", 0.4149, 0.4482, 0.7309], ["Al", 0.3447, 0.9213, 0.8099], ["O", 0.1158, 0.067, 0.8132], ["O", 0.5279, 0.5353, 0.6225], ["O", 0.154, 0.8388, 0.8003], ["Al", 0.1894, 0.8573, 0.7616], ["Ge", 0.4425, 0.4842, 0.7672], ["O", 0.8028, 0.8472, 0.8744], ["O", 0.1217, 0.409, 0.7245], ["O", 0.4128, 0.1107, 0.7997], ["O", 0.4081, 0.6971, 0.7204], ["Ge", 0.8105, 0.1649, 0.8886], ["Al", 0.7805, 0.5966, 0.7953], ["Al", 0.5014, 0.8471, 0.6361], ["Al", 0.2938, 0.4885, 0.7128], ["Al", 0.0468, 0.3394, 0.8556], ["O", 0.3318, 0.9587, 0.8495], ["Al", 0.2787, 0.1524, 0.7896], ["O", 0.3283, 0.9696, 0.6856], ["O", 0.8188, 0.1492, 0.9655], ["O", 0.5582, 0.0311, 0.7264], ["Al", 0.3354, 0.3584, 0.9488], ["O", 0.1361, 0.7958, 0.7279], ["O", 0.978, 0.1804, 0.8778], ["Al", 0.7503, 0.3919, 0.8508], ["O", 0.3335, 0.6711, 0.967], ["O", 0.1509, 0.8333, 0.9643], ["O", 0.8464, 0.5468, 0.7134], ["Al", 0.3799, 0.8568, 0.9301], ["O", 0.0308, 0.4988, 0.9633], ["O", 0.5045, 0.9947, 0.6208], ["O", 0.2084, 0.0367, 0.7596], ["Al", 0.4341, 0.4838, 0.6569], ["Al", 0.6938, 0.9982, 0.944], ["Al", 0.8515, 0.7203, 0.8613], ["O", 0.4992, 0.6836, 0.8803], ["O", 0.681, 0.854, 0.9657], ["Al", 0.9669, 0.0008, 0.8935], ["O", 0.843, 0.7117, 0.621], ["Ge", 0.9541, 0.0273, 0.6847], ["O", 0.7084, 0.8049, 0.7192], ["O", 0.0473, 0.989, 0.7118], ["O", 0.9017, 0.8646, 0.7652], ["Ge", 0.1594, 0.1503, 0.6383], ["O", 0.0448, 0.1667, 0.7664], ["O", 0.3587, 0.6882, 0.622], ["O", 0.0262, 0.7327, 0.6723], ["O", 0.4905, 0.496, 0.9652], ["O", 0.2969, 0.4802, 0.6758], ["O", 0.8581, 0.1875, 0.622], ["Ge", 0.0008, 0.1451, 0.8027], ["O", 0.7345, 0.2115, 0.9171], ["Ge", 0.8165, 0.4582, 0.7456], ["O", 0.8263, 0.0188, 0.8127], ["Ge", 0.5045, 0.0322, 0.6915], ["O", 0.6155, 0.8598, 0.7695], ["Al", 0.6478, 0.8557, 0.8903], ["O", 0.7729, 0.5396, 0.8694], ["O", 0.5755, 0.662, 0.6695], ["Al", 0.0411, 0.8745, 0.8216], ["O", 0.8533, 0.6835, 0.9653], ["O", 0.6755, 0.1433, 0.7853], ["O", 0.1513, 0.0747, 0.8853], ["O", 0.6058, 0.213, 0.8423], ["O", 0.0149, 0.0037, 0.6178], ["Al", 0.1991, 0.5261, 0.9466], ["Al", 0.0394, 0.0177, 0.7492], ["O", 0.7168, 0.4302, 0.8138], ["Ge", 0.9983, 0.8413, 0.9493], ["O", 0.3273, 0.2018, 0.9634], ["Al", 0.4269, 0.7563, 0.7589], ["O", 0.637, 0.3261, 0.7581], ["O", 0.3182, 0.181, 0.6202], ["O", 0.2915, 0.4467, 0.9211], ["O", 0.0175, 0.4833, 0.6222], ["O", 0.6256, 0.201, 0.6769], ["O", 0.3104, 0.9339, 0.9072], ["O", 0.3866, 0.3388, 0.7898], ["O", 0.1827, 0.3595, 0.9666], ["O", 0.1296, 0.0049, 0.6631], ["Al", 0.7116, 0.7299, 0.6421], ["O", 0.6351, 0.3017, 0.6203], ["Al", 0.0142, 0.8418, 0.6417], ["Ge", 0.9129, 0.5445, 0.6794], ["Ge", 0.3264, 0.5791, 0.8928], ["O", 0.6555, 0.8354, 0.6209], ["O", 0.7569, 0.5011, 0.6599], ["O", 0.494, 0.9801, 0.9626]]}, "structure_after_r2scan": {"lattice_angstrom": [[9.228, 5.328, 0.0], [-9.228, 5.328, 0.0], [0.0, 0.0, 46.786]], "sites_fractional": [["Si", 0.0032, 0.4971, 0.5883], ["Si", 0.1633, 0.8326, 0.5867], ["Si", 0.9992, 0.999, 0.5825], ["Si", 0.165, 0.3322, 0.5843], ["Si", 0.334, 0.6684, 0.5872], ["Si", 0.3297, 0.1681, 0.5854], ["Si", 0.5031, 0.5038, 0.5868], ["Si", 0.665, 0.8352, 0.5845], ["Si", 0.5, 0.0009, 0.5864], ["Si", 0.6605, 0.3271, 0.5865], ["Si", 0.8353, 0.671, 0.5854], ["Si", 0.8355, 0.17, 0.5871], ["C", 0.1663, 0.6662, 0.5736], ["C", 0.3324, 0.001, 0.5734], ["C", 0.1653, 0.1671, 0.5707], ["C", 0.3342, 0.5007, 0.5735], ["C", 0.4989, 0.8337, 0.5718], ["C", 0.4984, 0.3352, 0.5728], ["C", 0.6672, 0.6683, 0.5723], ["C", 0.8316, 0.0008, 0.5724], ["C", 0.667, 0.1658, 0.5725], ["C", 0.8326, 0.499, 0.5752], ["C", 0.999, 0.8322, 0.5708], ["C", 0.0001, 0.3336, 0.5717], ["Si", 0.1668, 0.6664, 0.5329], ["Si", 0.3334, 0.0002, 0.5326], ["Si", 0.1668, 0.167, 0.5312], ["Si", 0.3337, 0.5005, 0.5325], ["Si", 0.4997, 0.8336, 0.532], ["Si", 0.4997, 0.3339, 0.5323], ["Si", 0.6668, 0.6669, 0.532], ["Si", 0.8326, 0.0005, 0.5319], ["Si", 0.6671, 0.1664, 0.5324], ["Si", 0.8337, 0.4997, 0.5331], ["Si", 0.0, 0.8328, 0.5314], ["Si", 0.9999, 0.3336, 0.532], ["C", 0.1667, 0.5, 0.5186], ["C", 0.3333, 0.8333, 0.5186], ["C", 0.1667, 1.0, 0.5186], ["C", 0.3333, 0.3333, 0.5186], ["C", 0.5, 0.6667, 0.5186], ["C", 0.5, 0.1667, 0.5186], ["C", 0.6667, 0.5, 0.5186], ["C", 0.8333, 0.8333, 0.5186], ["C", 0.6667, 1.0, 0.5186], ["C", 0.8333, 0.3333, 0.5186], ["C", 0.0, 0.6667, 0.5186], ["C", 0.0, 0.1667, 0.5186], ["Si", 0.1667, 0.5, 0.4781], ["Si", 0.3333, 0.8333, 0.4781], ["Si", 0.1667, 1.0, 0.4781], ["Si", 0.3333, 0.3333, 0.4781], ["Si", 0.5, 0.6667, 0.4781], ["Si", 0.5, 0.1667, 0.4781], ["Si", 0.6667, 0.5, 0.4781], ["Si", 0.8333, 0.8333, 0.4781], ["Si", 0.6667, 1.0, 0.4781], ["Si", 0.8333, 0.3333, 0.4781], ["Si", 0.0, 0.6667, 0.4781], ["Si", 0.0, 0.1667, 0.4781], ["C", 0.1667, 0.6667, 0.4646], ["C", 0.3333, 0.0, 0.4646], ["C", 0.1667, 0.1667, 0.4646], ["C", 0.3333, 0.5, 0.4646], ["C", 0.5, 0.8333, 0.4646], ["C", 0.5, 0.3333, 0.4646], ["C", 0.6667, 0.6667, 0.4646], ["C", 0.8333, 0.0, 0.4646], ["C", 0.6667, 0.1667, 0.4646], ["C", 0.8333, 0.5, 0.4646], ["C", 0.0, 0.8333, 0.4646], ["C", 0.0, 0.3333, 0.4646], ["Si", 0.1667, 0.6667, 0.4243], ["Si", 0.3333, 0.0, 0.4243], ["Si", 0.1667, 0.1667, 0.4243], ["Si", 0.3333, 0.5, 0.4243], ["Si", 0.5, 0.8333, 0.4243], ["Si", 0.5, 0.3333, 0.4243], ["Si", 0.6667, 0.6667, 0.4243], ["Si", 0.8333, 0.0, 0.4243], ["Si", 0.6667, 0.1667, 0.4243], ["Si", 0.8333, 0.5, 0.4243], ["Si", 0.0, 0.8333, 0.4243], ["Si", 0.0, 0.3333, 0.4243], ["C", 1.0, 0.5, 0.4109], ["C", 0.1667, 0.8333, 0.4109], ["C", 0.0, 0.0, 0.4109], ["C", 0.1667, 0.3333, 0.4109], ["C", 0.3333, 0.6667, 0.4109], ["C", 0.3333, 0.1667, 0.4109], ["C", 0.5, 0.5, 0.4109], ["C", 0.6667, 0.8333, 0.4109], ["C", 0.5, 1.0, 0.4109], ["C", 0.6667, 0.3333, 0.4109], ["C", 0.8333, 0.6667, 0.4109], ["C", 0.8333, 0.1667, 0.4109], ["Si", 1.0, 0.5, 0.3705], ["Si", 0.1667, 0.8333, 0.3705], ["Si", 0.0, 0.0, 0.3705], ["Si", 0.1667, 0.3333, 0.3705], ["Si", 0.3333, 0.6667, 0.3705], ["Si", 0.3333, 0.1667, 0.3705], ["Si", 0.5, 0.5, 0.3705], ["Si", 0.6667, 0.8333, 0.3705], ["Si", 0.5, 1.0, 0.3705], ["Si", 0.6667, 0.3333, 0.3705], ["Si", 0.8333, 0.6667, 0.3705], ["Si", 0.8333, 0.1667, 0.3705], ["C", 0.1667, 0.6667, 0.357], ["C", 0.3333, 0.0, 0.357], ["C", 0.1667, 0.1667, 0.357], ["C", 0.3333, 0.5, 0.357], ["C", 0.5, 0.8333, 0.357], ["C", 0.5, 0.3333, 0.357], ["C", 0.6667, 0.6667, 0.357], ["C", 0.8333, 0.0, 0.357], ["C", 0.6667, 0.1667, 0.357], ["C", 0.8333, 0.5, 0.357], ["C", 0.0, 0.8333, 0.357], ["C", 0.0, 0.3333, 0.357], ["H", 0.1667, 0.6667, 0.3341], ["H", 0.3333, 0.0, 0.3341], ["H", 0.1667, 0.1667, 0.3341], ["H", 0.3333, 0.5, 0.3341], ["H", 0.5, 0.8333, 0.3341], ["H", 0.5, 0.3333, 0.3341], ["H", 0.6667, 0.6667, 0.3341], ["H", 0.8333, 0.0, 0.3341], ["H", 0.6667, 0.1667, 0.3341], ["H", 0.8333, 0.5, 0.3341], ["H", 0.0, 0.8333, 0.3341], ["H", 0.0, 0.3333, 0.3341], ["Si", 0.005, 0.4986, 0.9981], ["Si", 0.1653, 0.8326, 0.9998], ["Si", 0.0008, 0.0003, 0.0008], ["Si", 0.167, 0.3355, 0.0016], ["Si", 0.3365, 0.6708, 0.0003], ["Si", 0.3339, 0.1714, 0.9975], ["Si", 0.5017, 0.5012, 0.9992], ["Si", 0.6702, 0.8352, 0.9993], ["Si", 0.4997, 0.9965, 0.9972], ["Si", 0.6683, 0.3312, 0.9983], ["Si", 0.8351, 0.6666, 0.0001], ["Si", 0.8312, 0.162, 0.9989], ["C", 0.1664, 0.6665, 0.0134], ["C", 0.3333, 0.0011, 0.0112], ["C", 0.1671, 0.1675, 0.0135], ["C", 0.3345, 0.502, 0.0141], ["C", 0.501, 0.8334, 0.0136], ["C", 0.5018, 0.3325, 0.0128], ["C", 0.6671, 0.6654, 0.013], ["C", 0.8346, 0.9988, 0.0143], ["C", 0.6635, 0.1625, 0.0128], ["C", 0.8354, 0.4976, 0.0121], ["C", 0.9999, 0.8323, 0.0145], ["C", 0.9971, 0.33, 0.0133], ["Si", 0.1666, 0.6668, 0.0535], ["Si", 0.3343, 0.0011, 0.0526], ["Si", 0.1672, 0.1671, 0.0536], ["Si", 0.3344, 0.5013, 0.0538], ["Si", 0.5007, 0.834, 0.0535], ["Si", 0.5007, 0.3334, 0.053], ["Si", 0.6669, 0.6669, 0.0533], ["Si", 0.834, 0.0006, 0.0538], ["Si", 0.666, 0.166, 0.053], ["Si", 0.8342, 0.4997, 0.053], ["Si", 0.0003, 0.8335, 0.054], ["Si", 0.9992, 0.3328, 0.0535], ["C", 0.1667, 0.5, 0.0672], ["C", 0.3333, 0.8333, 0.0672], ["C", 0.1667, 1.0, 0.0672], ["C", 0.3333, 0.3333, 0.0672], ["C", 0.5, 0.6667, 0.0672], ["C", 0.5, 0.1667, 0.0672], ["C", 0.6667, 0.5, 0.0672], ["C", 0.8333, 0.8333, 0.0672], ["C", 0.6667, 1.0, 0.0672], ["C", 0.8333, 0.3333, 0.0672], ["C", 0.0, 0.6667, 0.0672], ["C", 0.0, 0.1667, 0.0672], ["Si", 0.1667, 0.5, 0.1076], ["Si", 0.3333, 0.8333, 0.1076], ["Si", 0.1667, 1.0, 0.1076], ["Si", 0.3333, 0.3333, 0.1076], ["Si", 0.5, 0.6667, 0.1076], ["Si", 0.5, 0.1667, 0.1076], ["Si", 0.6667, 0.5, 0.1076], ["Si", 0.8333, 0.8333, 0.1076], ["Si", 0.6667, 1.0, 0.1076], ["Si", 0.8333, 0.3333, 0.1076], ["Si", 0.0, 0.6667, 0.1076], ["Si", 0.0, 0.1667, 0.1076], ["C", 0.1667, 0.6667, 0.1211], ["C", 0.3333, 0.0, 0.1211], ["C", 0.1667, 0.1667, 0.1211], ["C", 0.3333, 0.5, 0.1211], ["C", 0.5, 0.8333, 0.1211], ["C", 0.5, 0.3333, 0.1211], ["C", 0.6667, 0.6667, 0.1211], ["C", 0.8333, 0.0, 0.1211], ["C", 0.6667, 0.1667, 0.1211], ["C", 0.8333, 0.5, 0.1211], ["C", 0.0, 0.8333, 0.1211], ["C", 0.0, 0.3333, 0.1211], ["Si", 0.1667, 0.6667, 0.1615], ["Si", 0.3333, 0.0, 0.1615], ["Si", 0.1667, 0.1667, 0.1615], ["Si", 0.3333, 0.5, 0.1615], ["Si", 0.5, 0.8333, 0.1615], ["Si", 0.5, 0.3333, 0.1615], ["Si", 0.6667, 0.6667, 0.1615], ["Si", 0.8333, 0.0, 0.1615], ["Si", 0.6667, 0.1667, 0.1615], ["Si", 0.8333, 0.5, 0.1615], ["Si", 0.0, 0.8333, 0.1615], ["Si", 0.0, 0.3333, 0.1615], ["C", 1.0, 0.5, 0.1748], ["C", 0.1667, 0.8333, 0.1748], ["C", 0.0, 0.0, 0.1748], ["C", 0.1667, 0.3333, 0.1748], ["C", 0.3333, 0.6667, 0.1748], ["C", 0.3333, 0.1667, 0.1748], ["C", 0.5, 0.5, 0.1748], ["C", 0.6667, 0.8333, 0.1748], ["C", 0.5, 1.0, 0.1748], ["C", 0.6667, 0.3333, 0.1748], ["C", 0.8333, 0.6667, 0.1748], ["C", 0.8333, 0.1667, 0.1748], ["Si", 1.0, 0.5, 0.2153], ["Si", 0.1667, 0.8333, 0.2153], ["Si", 0.0, 0.0, 0.2153], ["Si", 0.1667, 0.3333, 0.2153], ["Si", 0.3333, 0.6667, 0.2153], ["Si", 0.3333, 0.1667, 0.2153], ["Si", 0.5, 0.5, 0.2153], ["Si", 0.6667, 0.8333, 0.2153], ["Si", 0.5, 1.0, 0.2153], ["Si", 0.6667, 0.3333, 0.2153], ["Si", 0.8333, 0.6667, 0.2153], ["Si", 0.8333, 0.1667, 0.2153], ["C", 0.1667, 0.6667, 0.2287], ["C", 0.3333, 0.0, 0.2287], ["C", 0.1667, 0.1667, 0.2287], ["C", 0.3333, 0.5, 0.2287], ["C", 0.5, 0.8333, 0.2287], ["C", 0.5, 0.3333, 0.2287], ["C", 0.6667, 0.6667, 0.2287], ["C", 0.8333, 0.0, 0.2287], ["C", 0.6667, 0.1667, 0.2287], ["C", 0.8333, 0.5, 0.2287], ["C", 0.0, 0.8333, 0.2287], ["C", 0.0, 0.3333, 0.2287], ["H", 0.1667, 0.6667, 0.2516], ["H", 0.3333, 0.0, 0.2516], ["H", 0.1667, 0.1667, 0.2516], ["H", 0.3333, 0.5, 0.2516], ["H", 0.5, 0.8333, 0.2516], ["H", 0.5, 0.3333, 0.2516], ["H", 0.6667, 0.6667, 0.2516], ["H", 0.8333, 0.0, 0.2516], ["H", 0.6667, 0.1667, 0.2516], ["H", 0.8333, 0.5, 0.2516], ["H", 0.0, 0.8333, 0.2516], ["H", 0.0, 0.3333, 0.2516], ["O", 0.1555, 0.3144, 0.6199], ["O", 0.328, 0.8084, 0.7733], ["O", 0.8278, 0.2749, 0.7351], ["O", 0.4557, 0.3279, 0.6663], ["O", 0.494, 0.8876, 0.8216], ["Al", 0.9977, 0.3209, 0.6413], ["O", 0.8774, 0.0844, 0.7046], ["O", 0.0436, 0.1852, 0.6623], ["O", 0.3523, 0.55, 0.7757], ["O", 0.8579, 0.2959, 0.8638], ["O", 0.8001, 0.9853, 0.9132], ["Al", 0.193, 0.9088, 0.8801], ["O", 0.1387, 0.827, 0.6205], ["O", 0.8357, 0.6937, 0.822], ["Al", 0.9534, 0.2734, 0.7095], ["O", 0.0416, 0.2657, 0.8195], ["Ge", 0.5981, 0.3079, 0.6555], ["Al", 0.6447, 0.9406, 0.7993], ["Al", 0.7045, 0.7461, 0.7567], ["O", 0.2387, 0.6293, 0.9158], ["Al", 0.1307, 0.8476, 0.7008], ["O", 0.5287, 0.872, 0.6748], ["O", 0.6248, 0.5648, 0.7729], ["O", 0.6442, 0.9807, 0.8708], ["O", 0.9486, 0.3794, 0.6768], ["O", 0.6709, 0.3213, 0.9637], ["O", 0.1838, 0.4567, 0.866], ["O", 0.8537, 0.8493, 0.6631], ["Al", 0.5821, 0.2056, 0.8027], ["Ge", 0.5537, 0.7471, 0.6987], ["O", 0.5353, 0.8544, 0.9201], ["O", 0.8883, 0.5486, 0.7722], ["Ge", 0.7876, 0.3674, 0.9326], ["Al", 0.6553, 0.1423, 0.7492], ["O", 0.0278, 0.7884, 0.8591], ["O", 0.005, 0.9882, 0.9661], ["Al", 0.5051, 0.9911, 0.8529], ["O", 0.97, 0.8347, 0.9149], ["O", 0.4057, 0.4167, 0.7298], ["Al", 0.3266, 0.8786, 0.8108], ["O", 0.0976, 0.0251, 0.8136], ["O", 0.5272, 0.5285, 0.6222], ["O", 0.1348, 0.795, 0.8021], ["Al", 0.1644, 0.8058, 0.7634], ["Ge", 0.4248, 0.4423, 0.7664], ["O", 0.7869, 0.8103, 0.8759], ["O", 0.116, 0.3827, 0.7242], ["O", 0.3951, 0.0683, 0.8003], ["O", 0.3968, 0.6687, 0.7207], ["Ge", 0.7964, 0.1302, 0.8884], ["Al", 0.7623, 0.5574, 0.7957], ["Al", 0.4977, 0.8375, 0.636], ["Al", 0.2868, 0.462, 0.7121], ["Al", 0.0313, 0.3033, 0.8549], ["O", 0.3153, 0.9173, 0.8508], ["Al", 0.2599, 0.1071, 0.7896], ["O", 0.3097, 0.9433, 0.6885], ["O", 0.8144, 0.1422, 0.9651], ["O", 0.5498, 0.0039, 0.7261], ["Al", 0.3341, 0.3496, 0.9489], ["O", 0.1142, 0.7417, 0.7297], ["O", 0.9641, 0.1438, 0.8769], ["Al", 0.732, 0.3531, 0.8508], ["O", 0.3249, 0.6719, 0.9652], ["O", 0.1497, 0.8271, 0.9646], ["O", 0.8231, 0.5122, 0.7133], ["Al", 0.3652, 0.8231, 0.9322], ["O", 0.0264, 0.4906, 0.9635], ["O", 0.5007, 0.9853, 0.6209], ["O", 0.1854, 0.9863, 0.7605], ["Al", 0.4338, 0.4727, 0.6564], ["Al", 0.6788, 0.9877, 0.9439], ["Al", 0.8309, 0.6809, 0.8621], ["O", 0.4843, 0.6567, 0.8796], ["O", 0.6764, 0.8474, 0.9657], ["Al", 0.9513, 0.9695, 0.8933], ["O", 0.8394, 0.7025, 0.6207], ["Ge", 0.9628, 0.0106, 0.684], ["O", 0.6946, 0.7761, 0.7199], ["O", 0.0342, 0.9467, 0.7123], ["O", 0.8819, 0.8186, 0.7657], ["Ge", 0.1512, 0.1465, 0.6375], ["O", 0.0226, 0.1207, 0.7664], ["O", 0.3549, 0.6808, 0.6218], ["O", 0.0184, 0.7137, 0.673], ["O", 0.4872, 0.4912, 0.965], ["O", 0.2933, 0.4632, 0.6751], ["O", 0.852, 0.1814, 0.6214], ["Ge", 0.9825, 0.1034, 0.8028], ["O", 0.7176, 0.1764, 0.9171], ["Ge", 0.8022, 0.4254, 0.7455], ["O", 0.8086, 0.976, 0.813], ["Ge", 0.4888, 0.0093, 0.6921], ["O", 0.5958, 0.8177, 0.7703], ["Al", 0.6327, 0.8237, 0.8916], ["O", 0.7528, 0.4995, 0.8697], ["O", 0.5711, 0.6516, 0.669], ["Al", 0.0219, 0.8335, 0.8226], ["O", 0.85, 0.6766, 0.9654], ["O", 0.661, 0.104, 0.7855], ["O", 0.1395, 0.0408, 0.8846], ["O", 0.5889, 0.1738, 0.8425], ["O", 0.0096, 0.9979, 0.6174], ["Al", 0.1899, 0.5112, 0.9467], ["Al", 0.0182, 0.9716, 0.7495], ["O", 0.6993, 0.39, 0.8139], ["Ge", 0.9969, 0.8336, 0.9503], ["O", 0.326, 0.1939, 0.9633], ["Al", 0.4079, 0.7146, 0.7596], ["O", 0.6245, 0.2892, 0.7584], ["O", 0.3119, 0.1768, 0.6203], ["O", 0.2859, 0.423, 0.92], ["O", 0.0132, 0.4759, 0.6224], ["O", 0.6087, 0.1759, 0.6765], ["O", 0.2909, 0.8983, 0.909], ["O", 0.3656, 0.2927, 0.7878], ["O", 0.1819, 0.3549, 0.9666], ["O", 0.1213, 0.0037, 0.6633], ["Al", 0.7063, 0.7191, 0.6414], ["O", 0.6238, 0.2864, 0.6198], ["Al", 0.008, 0.8322, 0.6425], ["Ge", 0.9043, 0.5239, 0.68], ["Ge", 0.311, 0.5482, 0.8918], ["O", 0.6529, 0.8288, 0.6208], ["O", 0.7546, 0.4809, 0.6589], ["O", 0.4972, 0.9745, 0.9624]]}, "definitions": "The barrier for holes is the channel's valence edge less the insulator's, and that for electrons is the insulator's conduction edge less the channel's. By our own rule, the glass's valence edge passes over one filled level for every 20 anions, which in oxides usually puts it 0.2 to 0.7 eV under the highest, and with nitrogen can put it further. Its conduction edge passes over up to as many empty levels that are spread over fewer than ten atoms.", "run_times": ["r²SCAN and HSE06 on the channel's crystal (8 atoms): 8 s on 16 vCPUs (Intel Xeon).", "melt, quench and vibrations of the glass with PET-MAD, 6 runs (122 atoms): 4,022 to 5,899 s each on 4 vCPUs (AMD EPYC).", "r²SCAN relaxation of the glass in the DFT code, 5 runs (122 atoms): 102 to 635 s each on 16 vCPUs (AMD EPYC, Intel Xeon).", "levels of the glass in the DFT code, once with HSE06 and twice with dielectric-dependent PBE0, 5 runs (122 atoms): 272 to 422 s each on 16 vCPUs (AMD EPYC).", "r²SCAN relaxation of the glass in the DFT code, with no result: 557 s on 16 vCPUs (Intel Xeon).", "melt and quench of the insulator on the channel with PET-MAD, 10 runs (294 atoms): 776 to 1,284 s each on 16 vCPUs (AMD EPYC, Intel Xeon).", "r²SCAN relaxation of the stack in the DFT code, 10 runs (390 atoms): 145 to 446 s each on 16 vCPUs (AMD EPYC, Intel Xeon)."]}